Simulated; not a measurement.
{"formula": "K2(O2)Cl", "space_group": "I4/mmm", "property": "refractive index and optical absorption", "method": {"name": "r²SCAN by independent particles, moved to HSE06's gap, without excitons, local fields, phonons or spin–orbit coupling", "program": "dft", "known_error": "We have no test on magnets, and in our tests on 54 other crystals with direct gaps over 1.2 eV, it missed the refractive index measured below the gap by 3% on average."}, "notes": ["The onsets share the error of HSE06's gap. We have no test on such magnets, and in our tests on 44 magnetic insulators of 3d metals HSE06 missed the measured gap by 0.7 eV on average.", "The remaining notes are on the crystal's structure and ground state.", "Where the moments lie on non-metals, the gap in r²SCAN can be far narrower than a hybrid functional's.", "r²SCAN can choose the wrong magnetic order, or give one to a crystal that really has none."], "caution": "Some of these results are doubtful; see the notes after them.", "values": {"refractive_index_at_long_wavelengths": 1.53, "electronic_permittivity": 2.36, "refractive_index_at_589_nm": 1.55, "refractive_index_at_589_nm_by_polarisation": {"across c": 1.51, "along c": 1.63}, "birefringence_at_long_wavelengths": 0.114, "birefringence_at_589_nm": 0.121, "abbe_number": null, "onset_of_direct_absorption_at_1_per_μm_eV": 4.25, "onset_above_band_gap_eV": 1.72, "onset_of_direct_absorption_at_10_per_μm_eV": 7.26, "direct_absorption_at_589_nm_per_μm": 0, "efficiency_of_an_ideal_solar_cell_0.5_μm_thick_by_direct_absorption_percent": 0.9}, "structure": {"cell": {"a": 5.112, "c": 7.812}, "sites": [["K", "4d", 0, 0.5, 0.25], ["Cl", "2a", 0, 0, 0], ["O", "4e", 0, 0, 0.4146]], "relaxed_in": "r²SCAN", "starting_structure": "a calculated one from the Alexandria database"}, "ground_state": {"method": "r²SCAN", "program": "dft", "energy_above_hull_meV_per_atom": 43, "magnetic_order": "antiferromagnetic", "kind_of_order_is_decided_in_this_method": false}, "notes_on_the_results": {"notes": ["Every transition is moved up by 1.76 eV, which makes the least direct gap 2.53 eV, as in HSE06. That is also its band gap.", "The transition across r²SCAN's least direct gap is forbidden or nearly so: its Kane energy 2|p|²/m is under 0.01 eV. No transition at that point up to 3.0 eV higher has a mean Kane energy of 1 eV.", "Direct absorption that is under 1 per μm, but can still matter in a thick piece, begins at the least direct gap of 2.53 eV.", "The polarisations' onsets lie close together: their spread, from where one reaches 1 per μm to where all do, is 0.04 eV.", "Up to 10 eV, the mean ε₂, smoothed by 0.1 eV, has peaks of 0.41 at 5.6 eV and 2.6 at 7.4 eV.", "The mean index rises by 0.0126 from 656 to 486 nm, for an Abbe number of 43.6, which doesn't count, since the crystal absorbs at or near those wavelengths.", "The mean indices, the absorption, its onsets and the efficiency are from n and k averaged over the three principal polarisations, whose permittivities are the eigenvalues of the complex tensor. The electronic permittivity is the mean of those eigenvalues in the static limit, and so needn't be the mean index squared.", "Sunlight (AM1.5G) offers 5.9 mA/cm² above the band gap of 2.53 eV, of which a film 500 nm thick on a mirror, with no reflection at its front, absorbs 0.5. With only the radiative loss of a perfect absorber with that gap, a film's efficiency would be 0.9%. That is as uncertain as the absorption near the edge.", "The shift exceeds the gap that it corrects, so the strength of the absorption near the edge is uncertain. Where that absorption is strong, the index is uncertain too, even at long wavelengths. In a magnet one shift for all transitions is crude, and those within an ion's own shell, which colour many such crystals, are missing. Its magnetic order, with its orbitals, has less symmetry than the given structure, and so adds to any difference between polarisations. Domains, or warmth, would average that part out. Local fields, which are strong in a molecule or a molecular ion, would lower the index most along its bonds, and can halve the birefringence.", "The order of its spins splits polarisations that the given structure makes alike, so the spread of the onsets is unsure, and the birefringence may owe something to that order.", "The remaining notes are on the crystal's structure and ground state.", "The magnetic order is undecided, since the lowest states are too close to rank with confidence.", "The pattern of the opposed spins is in doubt, since the order that was lowest in rougher runs seems to lack a change of structure by which the ground state gained. The gap depends on the order: in r²SCAN and on the same k-points, another state, with a net moment of 1.0 μB per formula unit, has a gap that is 0.23 eV narrower.", "In its magnetic order, a distortion strains the crystal by up to 1.5%, which is averaged out in the structure that is given."]}, "run_times": {"this_property": ["HSE06 single point with band energies (10 atoms, 32 k-points, bands at 1 k-point, spin-polarised): 13 s on 16 vCPUs (Intel Xeon).", "r²SCAN single point with independent-particle optics (10 atoms, 256 k-points, 77 bands, k·p interpolation between the k-points, spin-polarised): 25 s on 16 vCPUs (Intel Xeon).", "r²SCAN single point with independent-particle optics (10 atoms, 256 k-points, 1 k-point for the optics, 15 empty bands, spin-polarised): 11 s on 16 vCPUs (Intel Xeon).", "Together these used 13 vCPU-minutes."]}}